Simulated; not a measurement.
{"formula": "Sc6SeO12", "space_group": "R-3", "property": "refractive index and optical absorption", "method": {"name": "r²SCAN by independent particles, moved to HSE06's gap, without excitons, local fields, phonons or spin–orbit coupling", "program": "dft", "known_error": "In our tests on 54 crystals with direct gaps over 1.2 eV, it missed the refractive index measured below the gap by 3% on average, while Abbe numbers were about a quarter too high, and absorption near the edge was often only half the measured."}, "notes": ["The remaining notes are on the crystal's structure and ground state.", "The gap in r²SCAN is typically 20 to 30% too narrow, by our tests."], "values": {"refractive_index_at_long_wavelengths": 2.03, "electronic_permittivity": 4.13, "refractive_index_at_589_nm": 2.07, "refractive_index_at_589_nm_by_polarisation": {"across c": 2.08, "along c": 2.05}, "birefringence_at_long_wavelengths": 0.033, "birefringence_at_589_nm": 0.034, "abbe_number": 38, "onset_of_direct_absorption_at_1_per_μm_eV": 4.56, "onset_above_band_gap_eV": 0.01, "onset_of_direct_absorption_at_10_per_μm_eV": 5.09, "direct_absorption_at_589_nm_per_μm": 0, "efficiency_of_an_ideal_solar_cell_0.5_μm_thick_by_direct_absorption_percent": 0.0}, "structure": {"cell": {"a": 9.091, "c": 8.712}, "sites": [["Sc", "18f", 0.0406, 0.2545, 0.6417], ["Se", "3a", 0, 0, 0], ["O", "18f", 0.0283, 0.2225, 0.3993], ["O", "18f", 0.0399, 0.1841, 0.8875]], "relaxed_in": "r²SCAN", "starting_structure": "a calculated one from the Alexandria database"}, "ground_state": {"method": "r²SCAN", "program": "dft", "energy_above_hull_meV_per_atom": 2, "magnetic_order": "none"}, "notes_on_the_results": {"notes": ["Every transition is moved up by 1.18 eV, which makes the least direct gap 4.55 eV, as in HSE06. That is also its band gap.", "The transition across r²SCAN's least direct gap, at Γ, is weak: its Kane energy 2|p|²/m is 0.89 eV, as a mean over polarisations (0.00 across c and 2.7 along c). The first transition at that point whose mean Kane energy is 1 eV or more lies 2.25 eV higher.", "Some polarisation reaches 1 per μm at 4.55 eV, and at 4.68 eV all of them do, a spread of 0.13 eV. By axis, it is first reached at 4.68 eV across c and 4.55 eV along c.", "Up to 12 eV, the mean ε₂, smoothed, has peaks of 0.74 at 5.2 eV and 7.9 at 10.0 eV.", "The onsets share the error of HSE06's gap. In our tests on crystals other than halides to which it gave 4 to 6 eV, HSE06 missed 14 measured band gaps by 0.4 eV on average, nearly always too narrow, and 28 edges of absorption by as much, either way."]}, "run_times": {"this_property": ["HSE06 single point with band energies (19 atoms, 28 k-points, bands at 3 k-points): 25 s on 16 vCPUs (AMD EPYC).", "r²SCAN single point with independent-particle optics, 2 runs (19 atoms, 100 k-points): 11 s (1 k-point for the optics, 58 empty bands) and 3.5 min (80 empty bands) on 4 vCPUs (AMD EPYC).", "Together these used 21 vCPU-minutes."]}}